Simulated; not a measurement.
{"material": "amorphous NdTaO₄ on GaN", "family": "amorphous insulators on GaN and silicon carbide", "design": {"channel": "GaN", "host": "Ta", "guest": "Nd", "share": 0.5, "nitrogen": 0}, "what": "one cell of amorphous NdTaO₄", "formula": "Nd16Ta16O64", "method": "Quenched from the melt with the learned potential PET-MAD, which also gave the vibrations, and relaxed with its cell in r²SCAN (our DFT code). The gap with vibrations is from one snapshot, so its difference from the gap at rest is noisy. A gap is at Γ. It passes over one filled level for every 20 anions, and up to as many empty ones that are spread over fewer than ten atoms. The optical permittivity is from r²SCAN in VASP.", "check_against_measurements": {"summary": "Barriers for holes were compared with 18 photoemission values from three groups, mostly of simple oxides on GaN. A change of insulator within one group's values was 0.63 eV off, against 1.03 eV for predicting no change, but among the metal oxides alone it was hardly better than predicting no change. Barriers for electrons failed the same check (1.6 eV off, no better than no change), and oxynitrides, the interface's own dipole and the other properties are unchecked.", "properties": {"barrier for holes": {"bar": "missed, with an error in a change of 0.63 eV, where 0.5 was allowed and predicting no change gives 1.03", "least_change_taken_as_resolved": "0.65 eV"}}, "failed": {"barrier for electrons": "an error in a change of 1.63 eV, against a bar of 0.50 and 1.60 for predicting no change"}}, "known_limit": "Against 12 measured cases on GaN and SiC, ten of this method's conduction edges were within about 0.8 eV, as often high as low. MgO's was about 3 eV too low, and that of an oxide of Al and Ti 1.5 eV too high. So a change in the barrier for electrons between insulators was no better than predicting none. Where our DFT code holds a lanthanide's 4f shell in the core, it uses pslibrary's PAW files with an added f projector. That projector was set by agreement with VASP, so a repeat in VASP isn't wholly independent.", "caveats": ["The learned potential treated Nd as La. DFT has Nd with its 4f shell in the core, so the edges leave out any 4f levels.", "By our own rule, a cell is partly crystallised if its cations' strongest Bragg peak is over half a perfect crystal's. Glassy ones have 0.15 to 0.4 of it, and some lie between.", "The hybrid's gaps of these glasses can miss those of real films by about 2 eV either way. Silica's is 9.9 eV against a measured 8.9 (Afanas'ev and Stesmans, 2000), and MgO's barriers on GaN are 2.3 eV for holes and 0.1 for electrons, against a measured 1.2 and 2.8 (Supardan and colleagues, 2019)."], "quench_ps": 14.1, "partly_crystallised": false, "density_g_cm3": 7.715, "optical_permittivity_zz": 4.147, "gap_ev": {"r2scan": 4.326, "hse06": 5.406, "dielectric_dependent_pbe0": 6.091, "dielectric_dependent_pbe0_with_vibrations": 6.082}, "cations": {"Nd": {"anions_around": 7.75, "median_bond_angstrom": 2.478}, "Ta": {"anions_around": 5.875, "median_bond_angstrom": 1.962}}, "largest_force_left_ev_angstrom": 0.055, "structure_from_learned_potential": {"lattice_angstrom": [[11.182, 0.0, 0.0], [0.0, 11.182, 0.0], [0.0, 0.0, 11.182]], "sites_fractional": [["Ta", 0.8718, 0.009, 0.0863], ["Nd", 0.7749, 0.1643, 0.6096], ["O", 0.3311, 0.2481, 0.0095], ["Nd", 0.8649, 0.8803, 0.3722], ["O", 0.9626, 0.0761, 0.6946], ["O", 0.3768, 0.2597, 0.7534], ["O", 0.171, 0.8052, 0.4209], ["Nd", 0.9779, 0.906, 0.8178], ["O", 0.4644, 0.3818, 0.3814], ["Ta", 0.4232, 0.6872, 0.1251], ["O", 0.877, 0.8365, 0.593], ["O", 0.3551, 0.8578, 0.5312], ["Nd", 0.7325, 0.7142, 0.9862], ["O", 0.2026, 0.3004, 0.4059], ["O", 0.0956, 0.4636, 0.9241], ["O", 0.4426, 0.0391, 0.6596], ["O", 0.9876, 0.9757, 0.2107], ["O", 0.1109, 0.9824, 0.9668], ["O", 0.5159, 0.3809, 0.9428], ["O", 0.147, 0.8769, 0.6688], ["Nd", 0.4838, 0.978, 0.1057], ["O", 0.4924, 0.8122, 0.2684], ["Ta", 0.1988, 0.9635, 0.5193], ["O", 0.7622, 0.8393, 0.8104], ["Ta", 0.7152, 0.8217, 0.6512], ["O", 0.3295, 0.8204, 0.0721], ["Ta", 0.0695, 0.2052, 0.6971], ["O", 0.6701, 0.9814, 0.6152], ["O", 0.1719, 0.3568, 0.6372], ["O", 0.6369, 0.2565, 0.1107], ["Nd", 0.8226, 0.4799, 0.7274], ["Ta", 0.0802, 0.39, 0.4939], ["Ta", 0.7091, 0.1686, 0.259], ["Ta", 0.1696, 0.5313, 0.2593], ["O", 0.5738, 0.2206, 0.5132], ["O", 0.0562, 0.002, 0.4419], ["O", 0.7636, 0.0792, 0.393], ["Ta", 0.4568, 0.1223, 0.7984], ["O", 0.8602, 0.1756, 0.1678], ["O", 0.9383, 0.6472, 0.8188], ["O", 0.6183, 0.2057, 0.7727], ["Nd", 0.3539, 0.2514, 0.5351], ["Nd", 0.119, 0.1468, 0.2941], ["Ta", 0.6026, 0.6955, 0.3423], ["O", 0.9454, 0.6907, 0.3755], ["O", 0.2969, 0.6577, 0.2692], ["O", 0.1967, 0.1112, 0.6203], ["Nd", 0.1383, 0.8433, 0.1245], ["O", 0.6478, 0.573, 0.8406], ["O", 0.5386, 0.5834, 0.209], ["O", 0.6648, 0.8162, 0.4518], ["O", 0.4703, 0.6556, 0.4588], ["O", 0.7392, 0.7231, 0.2384], ["Ta", 0.308, 0.7002, 0.4626], ["Ta", 0.6329, 0.269, 0.9392], ["O", 0.7538, 0.3657, 0.571], ["O", 0.5482, 0.104, 0.2718], ["O", 0.6762, 0.5451, 0.3997], ["O", 0.2475, 0.4101, 0.191], ["O", 0.367, 0.5557, 0.0428], ["O", 0.1891, 0.5508, 0.4363], ["Nd", 0.8499, 0.5426, 0.2734], ["Ta", 0.5482, 0.604, 0.7126], ["Ta", 0.2192, 0.1186, 0.0016], ["Ta", 0.6124, 0.3867, 0.4708], ["O", 0.5347, 0.4642, 0.6127], ["O", 0.0296, 0.4375, 0.319], ["O", 0.8804, 0.5672, 0.0467], ["O", 0.5346, 0.7774, 0.6999], ["O", 0.3432, 0.0245, 0.8909], ["O", 0.7191, 0.9881, 0.1486], ["O", 0.8774, 0.0873, 0.939], ["O", 0.5543, 0.1025, 0.951], ["O", 0.0855, 0.6211, 0.1413], ["O", 0.0996, 0.2008, 0.0944], ["Nd", 0.036, 0.6951, 0.5635], ["Nd", 0.9582, 0.2884, 0.9734], ["Nd", 0.4576, 0.3802, 0.17], ["O", 0.9918, 0.2507, 0.5207], ["O", 0.2551, 0.6648, 0.616], ["O", 0.3012, 0.062, 0.4189], ["O", 0.2648, 0.042, 0.1487], ["O", 0.9021, 0.8491, 0.0236], ["O", 0.7113, 0.3228, 0.3278], ["O", 0.9427, 0.3066, 0.7548], ["Nd", 0.3235, 0.807, 0.7671], ["Nd", 0.3078, 0.419, 0.8755], ["O", 0.1358, 0.2052, 0.855], ["Nd", 0.5226, 0.9883, 0.4587], ["O", 0.9736, 0.5018, 0.5683], ["Ta", 0.0256, 0.6083, 0.9589], ["O", 0.5435, 0.7683, 0.0318], ["O", 0.1314, 0.7373, 0.928], ["O", 0.3988, 0.6015, 0.792], ["O", 0.7719, 0.3557, 0.9112], ["O", 0.7096, 0.6473, 0.6303]]}, "structure_after_r2scan": {"lattice_angstrom": [[11.268, -0.231, 0.333], [-0.231, 11.249, -0.055], [0.333, -0.055, 10.588]], "sites_fractional": [["Ta", 0.8521, 0.9927, 0.0777], ["Nd", 0.7704, 0.1715, 0.6224], ["O", 0.3242, 0.2201, 0.951], ["Nd", 0.8677, 0.892, 0.3909], ["O", 0.9476, 0.0658, 0.6657], ["O", 0.3803, 0.2878, 0.7349], ["O", 0.2048, 0.7946, 0.4009], ["Nd", 0.9745, 0.904, 0.8056], ["O", 0.4771, 0.3854, 0.3956], ["Ta", 0.4217, 0.7018, 0.1259], ["O", 0.882, 0.8313, 0.6017], ["O", 0.3624, 0.8504, 0.5433], ["Nd", 0.7195, 0.7278, 0.0205], ["O", 0.2144, 0.3202, 0.3828], ["O", 0.0829, 0.4566, 0.9214], ["O", 0.4347, 0.0751, 0.6524], ["O", 0.9619, 0.9865, 0.211], ["O", 0.1129, 0.9588, 0.9608], ["O", 0.501, 0.3855, 0.9616], ["O", 0.1481, 0.8763, 0.6628], ["Nd", 0.4681, 0.9811, 0.1156], ["O", 0.4925, 0.8077, 0.2856], ["Ta", 0.2179, 0.9531, 0.5044], ["O", 0.7647, 0.8383, 0.8314], ["Ta", 0.7139, 0.8245, 0.6691], ["O", 0.3095, 0.8201, 0.129], ["Ta", 0.0575, 0.1937, 0.6789], ["O", 0.6753, 0.9845, 0.634], ["O", 0.1617, 0.3515, 0.6346], ["O", 0.6061, 0.2812, 0.1481], ["Nd", 0.8179, 0.4847, 0.7434], ["Ta", 0.0821, 0.3962, 0.4913], ["Ta", 0.7019, 0.1866, 0.2873], ["Ta", 0.1778, 0.5083, 0.2408], ["O", 0.6012, 0.2193, 0.4788], ["O", 0.0813, 0.9735, 0.4113], ["O", 0.7842, 0.0911, 0.3975], ["Ta", 0.4404, 0.15, 0.81], ["O", 0.8145, 0.1626, 0.1455], ["O", 0.9599, 0.6448, 0.7955], ["O", 0.6087, 0.2201, 0.7835], ["Nd", 0.3557, 0.2473, 0.5248], ["Nd", 0.1073, 0.1533, 0.2997], ["Ta", 0.6103, 0.7027, 0.3487], ["O", 0.9674, 0.716, 0.3606], ["O", 0.3299, 0.6033, 0.2802], ["O", 0.1871, 0.1114, 0.5897], ["Nd", 0.1116, 0.8407, 0.1491], ["O", 0.6436, 0.5788, 0.8666], ["O", 0.5645, 0.6104, 0.1832], ["O", 0.6674, 0.8226, 0.4644], ["O", 0.4798, 0.6503, 0.4788], ["O", 0.7568, 0.7389, 0.2489], ["Ta", 0.3176, 0.6864, 0.4634], ["Ta", 0.619, 0.28, 0.9662], ["O", 0.7556, 0.3708, 0.5833], ["O", 0.5675, 0.0781, 0.2768], ["O", 0.6817, 0.5536, 0.3957], ["O", 0.2539, 0.3991, 0.1376], ["O", 0.3677, 0.5749, 0.0347], ["O", 0.1736, 0.5512, 0.431], ["Nd", 0.8692, 0.5581, 0.2755], ["Ta", 0.5514, 0.605, 0.7305], ["Ta", 0.203, 0.0991, 0.9939], ["Ta", 0.63, 0.3975, 0.4747], ["O", 0.552, 0.465, 0.6275], ["O", 0.0299, 0.4252, 0.2998], ["O", 0.8812, 0.5844, 0.0514], ["O", 0.5394, 0.7786, 0.7159], ["O", 0.3433, 0.0066, 0.8866], ["O", 0.6984, 0.9354, 0.103], ["O", 0.8856, 0.0691, 0.9232], ["O", 0.5355, 0.1211, 0.9723], ["O", 0.0986, 0.6145, 0.1437], ["O", 0.0876, 0.1937, 0.0907], ["Nd", 0.0409, 0.695, 0.5571], ["Nd", 0.9491, 0.2706, 0.9662], ["Nd", 0.4588, 0.4238, 0.1863], ["O", 0.9975, 0.2451, 0.4938], ["O", 0.2422, 0.6578, 0.6203], ["O", 0.3341, 0.0534, 0.4125], ["O", 0.2473, 0.0473, 0.1542], ["O", 0.9124, 0.838, 0.0236], ["O", 0.7468, 0.3497, 0.3274], ["O", 0.9282, 0.294, 0.7453], ["Nd", 0.3167, 0.8006, 0.7768], ["Nd", 0.2999, 0.4223, 0.8905], ["O", 0.1121, 0.1775, 0.8422], ["Nd", 0.5289, 0.9841, 0.4755], ["O", 0.9665, 0.5014, 0.562], ["Ta", 0.0282, 0.6089, 0.9493], ["O", 0.5201, 0.7932, 0.0113], ["O", 0.1489, 0.7279, 0.9277], ["O", 0.3905, 0.5967, 0.7906], ["O", 0.7684, 0.3573, 0.931], ["O", 0.7151, 0.6498, 0.6418]]}, "run_times": ["r²SCAN and HSE06 on the channel's crystal in our DFT code (4 atoms): 11 s on 16 vCPUs (Intel Xeon).", "melt, quench and vibrations of the glass with PET-MAD, 6 runs (96 atoms): 1,132 to 1,671 s each on 4 vCPUs (AMD EPYC, Intel Xeon).", "r²SCAN relaxation of the glass in our DFT code, 6 runs (96 atoms): 250 to 911 s each on 16 vCPUs (AMD EPYC, Intel Xeon).", "levels of the glass in our DFT code, once with HSE06 and twice with dielectric-dependent PBE0, 6 runs (96 atoms): 304 to 389 s each on 16 vCPUs (Intel Xeon).", "melt and quench of the insulator on the channel with PET-MAD, 10 runs (279 atoms): 977 to 1,792 s each on 16 vCPUs (AMD EPYC).", "r²SCAN relaxation of the stack in our DFT code, 10 runs (369 atoms): 523 to 951 s each on 16 vCPUs (AMD EPYC, Intel Xeon)."]}